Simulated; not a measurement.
{"formula": "TlI", "space_group": "Pm-3m", "property": "refractive index and optical absorption", "method": {"name": "r²SCAN+rVV10 by independent particles, moved to HSE06's gap, without excitons, local fields, phonons or spin–orbit coupling", "program": "dft", "known_error": "In our tests on 54 crystals with direct gaps over 1.2 eV, it missed the refractive index measured below the gap by 3% on average, while Abbe numbers were about a quarter too high, and absorption near the edge was often only half the measured."}, "notes": ["The onsets share the error of HSE06's gap. In our tests on ten halides of Tl or Pb, HSE06 without spin–orbit coupling missed the measured gap by 0.3 eV on average, either way.", "In our tests on five halides of Tl or Pb, HSE06's gap with the coupling was 0.4 to 1.0 eV narrower than the measured one.", "The remaining notes are on the crystal's structure and ground state.", "A real form can lie above another if it is made at high pressure or temperature. DFT can also misrank two forms, as r²SCAN puts rutile above anatase, and hcp Co above bcc.", "Without spin–orbit coupling, the gap in r²SCAN+rVV10 of a halide of Tl or Pb is typically about 10% too narrow.", "With spin–orbit coupling a gap in r²SCAN+rVV10 is usually too narrow, so it needn't be nearer the real one than the gap without."], "caution": "Some of these results are doubtful; see the notes after them.", "values": {"refractive_index_at_long_wavelengths": 2.57, "electronic_permittivity": 6.59, "refractive_index_at_589_nm": 2.8, "abbe_number": null, "onset_of_direct_absorption_at_1_per_μm_eV": 2.64, "onset_above_band_gap_eV": 0.43, "onset_of_direct_absorption_at_10_per_μm_eV": 3.17, "direct_absorption_at_589_nm_per_μm": 0, "efficiency_of_an_ideal_solar_cell_0.5_μm_thick_by_direct_absorption_percent": 7.9}, "measured": ["Measured on TlI (Cmcm): electronic permittivity 7.7 (square of refractive index, labelled sodium D line).", "Measured: refractive index 2.78 (cubic, at 589 nm).", "Measured: refractive index 2.78 (CsCl type, at 589 nm, approximate)."], "structure": {"cell": {"a": 4.186}, "sites": [["Tl", "1a", 0, 0, 0], ["I", "1b", 0.5, 0.5, 0.5]], "relaxed_in": "r²SCAN+rVV10", "starting_structure": "a calculated one from the Materials Project"}, "ground_state": {"method": "r²SCAN+rVV10", "program": "dft", "energy_above_hull_meV_per_atom": 9, "magnetic_order": "none"}, "notes_on_the_results": {"notes": ["Every transition is moved up by 0.23 eV, which makes the least direct gap 2.57 eV, as in HSE06. The band gap in HSE06 is 2.21 eV, and without phonons nothing is absorbed between the two.", "The transition across r²SCAN+rVV10's least direct gap, at X, is allowed: its Kane energy 2|p|²/m is 2.63 eV, as a mean over polarisations.", "Up to 10 eV, the mean ε₂, smoothed, has peaks of 16 at 4.8 eV, 3.7 at 7.5 eV and 4.3 at 8.8 eV.", "The index rises by 0.2522 from 656 to 486 nm, for an Abbe number of 7.2, which doesn't count, since the crystal absorbs at or near those wavelengths.", "Sunlight (AM1.5G) offers 10.4 mA/cm² above the band gap of 2.21 eV, of which a film 500 nm thick on a mirror, with no reflection at its front, absorbs 4.5 by direct transitions. With only the radiative loss of a perfect absorber with that gap, a film's efficiency would be 7.9%. With so indirect a gap a real film also absorbs with a phonon's help, as silicon does, and could be far more efficient.", "Spin–orbit coupling, which is left out, narrows the least direct gap by 0.37 eV, and may move the onsets by as much. A solar cell's efficiency could be far from this one.", "The remaining notes are on the crystal's structure and ground state.", "The crystal lies 9 meV per atom above another structure of this formula, a measured one (COD 9008981) in space group Cmcm."]}, "run_times": {"this_property": ["HSE06 single point with band energies (2 atoms, 128 k-points, bands at 2 k-points): 7 s on 16 vCPUs (AMD EPYC).", "r²SCAN+rVV10 single point with independent-particle optics, 2 runs (2 atoms, 256 k-points): 4 s (1 k-point for the optics, 6 empty bands) and 8 s (14 empty bands) on 4 vCPUs (AMD EPYC).", "Together these used 2.7 vCPU-minutes."]}}